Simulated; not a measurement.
{"formula": "CoV2Se4", "space_group": "C2/m", "property": "altermagnetism and spin splitting", "method": {"name": "r²SCAN", "program": "dft", "known_error": "Its classing of a given order agreed with a second analysis for all 137 antiferromagnets in our tests, so it is as sure as the calculated order and structure."}, "notes": ["These values belong to the calculated collinear order, which may well not be the real one, and another order would have others.", "In the calculated order, spins are opposed in all of the Co–V pairs at 2.99 Å and in none of the V–V pairs at 3.21 Å. The real crystal's pattern can be another.", "The remaining notes are on the crystal's structure and ground state.", "r²SCAN's large moments can open a gap in a chalcogenide or pnictide of Fe, Co or Ni that is really a metal, as FeSe is, though a real gap may also be over twice as wide.", "r²SCAN can choose the wrong magnetic order, or give one to a crystal that really has none."], "caution": "The crystal's structure or ground state is in some doubt; see the notes after the results.", "values": {"is_altermagnet": false, "largest_spin_moment_within_a_sphere_μB": 2.27}, "structure": {"cell": {"a": 13.132, "b": 3.644, "c": 6.22, "beta": 117.33}, "sites": [["Co", "2a", 0, 0, 0], ["V", "4i", 0.2549, 0, 0.2925], ["Se", "4i", 0.115, 0, 0.4517], ["Se", "4i", 0.3646, 0, 0.0248]], "relaxed_in": "r²SCAN", "starting_structure": "a calculated one from the Materials Project"}, "ground_state": {"method": "r²SCAN", "program": "dft", "energy_above_hull_meV_per_atom": 19, "magnetic_order": "antiferromagnetic", "kind_of_order_is_decided_in_this_method": false}, "notes_on_the_results": {"notes": ["It isn't an altermagnet, since a translation takes one spin's atoms to the other's, which makes the two spins' bands the same at every k-point. None of the orders that were searched is one.", "The remaining notes are on the crystal's structure and ground state.", "The magnetic order is undecided, since the lowest states are too close to rank with confidence."]}}